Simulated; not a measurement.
{"formula": "Rb3CaCd2F9", "space_group": "P-3m1", "property": "Bader charges", "method": {"name": "r²SCAN, with Bader's analysis of the density", "program": "our DFT code", "known_error": "In our tests on over 100 crystals, our DFT code's and VASP's mean charges of an element differed by 0.01 e in the median, and by about 0.3 e at most, in perchlorates, where our DFT code's match a calculation with all the electrons."}, "notes": ["A Bader charge is not an oxidation state: in a salt it's usually smaller, and in an alloy it also counts how the atoms share the space.", "Our own script averages the atoms' charges, and gives any maximum of the density on a bond between two like atoms of a non-metal or metalloid to those atoms.", "The remaining notes are on the crystal's structure and ground state.", "The gap of a halide in r²SCAN is typically 25 to 35% too narrow, by our tests."], "values": {"mean_charges_e": {"Rb": 0.91, "Ca": 1.66, "Cd": 1.49, "F": -0.82}, "mean_basin_volumes_Å3": {"Rb": 25.8, "Ca": 11.2, "Cd": 13.7, "F": 16.0}}, "structure": {"cell": {"a": 6.258, "c": 7.669}, "sites": [["Rb", "1a", 0, 0, 0], ["Rb", "2d", "1/3", "2/3", 0.3276], ["Ca", "1b", 0, 0, 0.5], ["Cd", "2d", "1/3", "2/3", 0.8326], ["F", "3e", 0.5, 0, 0], ["F", "6i", 0.1666, 0.8334, 0.6676]], "relaxed_in": "r²SCAN", "starting_structure": "a calculated one from the Alexandria database"}, "ground_state": {"method": "r²SCAN", "program": "our DFT code", "energy_above_hull_meV_per_atom": 0, "magnetic_order": "none"}, "run_times": {"this_property": ["Our DFT code, r²SCAN single point with Bader charges (15 atoms, 144 k-points): 13 s on 4 vCPUs (Intel Xeon)."]}}